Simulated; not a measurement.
{"formula": "CuSnVS4", "space_group": "Imma", "property": "relaxed structure and formation energy", "method": {"name": "r²SCAN", "program": "dft", "known_error": "On magnetic metals in our tests, it missed measured formation enthalpies by 0.08 eV per atom and volumes by 2% on average. Its competing phases and elements may have used one too. Put on one zero, their energies agreed within 0.13 meV per atom in nine of ten, but about one magnetic run in fifty ended in another state."}, "notes": ["A learned potential took the relaxation's first steps, and DFT finished it. No distortion of lower symmetry was looked for, except any that an order of spins or orbitals brings, so the crystal may be unstable against one.", "The values with spin–orbit coupling rest on a further run, with no atom moved and the spins started along c. All the others leave it out.", "The hull is built from a list of measured and predicted phases of these elements, in the same method. Most of those were relaxed by a learned potential and then loosely by DFT, which in a few left the potential's cell as it was.", "In our tests the cohesive energies of 22 transition metals missed by 0.4 eV per atom on average, and a compound carries its elements' errors in proportion.", "A label such as S1 counts that element's sites, in the structure's order.", "Our list of phases has no other structure of this formula, so none was compared.", "The relaxed crystal is itself among the listed phases, one from the Materials Project.", "r²SCAN can give a metal moments that are too large, or that the real one lacks, and can choose the wrong order."], "caution": "Some of these results are doubtful; see the notes after them.", "structure": {"cell": {"a": 7.023, "b": 7.316, "c": 10.385}, "sites": [["Cu", "4e", 0, 0.25, 0.6328], ["Sn", "4a", 0, 0, 0], ["V", "4c", 0.25, 0.25, 0.25], ["S", "8h", 0, 0.0153, 0.2469], ["S", "8i", 0.2461, 0.25, 0.4874]], "relaxed_in": "r²SCAN", "before_relaxation": {"source": "a calculated one from the Materials Project", "space_group": "Imma", "cell": {"a": 7.019, "b": 7.397, "c": 10.394}, "sites": [["Cu", "4e", 0, 0.25, 0.6322], ["Sn", "4a", 0, 0, 0], ["V", "4c", 0.25, 0.25, 0.25], ["S", "8h", 0, 0.018, 0.2497], ["S", "8i", 0.2456, 0.25, 0.4854]]}}, "values": {"formation_energy_eV_per_atom": -0.766, "energy_above_hull_meV_per_atom": 0, "cohesive_energy_eV_per_atom": 4.14, "band_gap_eV": 0.0, "states_at_fermi_level_per_eV_per_atom": 0.19, "unenhanced_sommerfeld_coefficient_mJ_per_K2_per_mol_of_atoms": 0.46, "density_g_per_cm3": 4.5, "volume_Å3_per_atom": 19.06, "magnetic_order": "antiferromagnetic", "kind_of_order_is_decided_in_this_method": true, "net_moment_μB_per_formula_unit": 0.0, "formation_energy_with_spin_orbit_eV_per_atom": -0.763, "band_gap_with_spin_orbit_eV": 0.0, "states_at_fermi_level_with_spin_orbit_per_eV_per_atom": 0.19, "dimensions_of_bonding": 3, "is_polar": false, "nearest_neighbours_Å": {"Cu–S": 2.3, "V–S": 2.46, "Sn–S": 2.56}, "neighbours": {"Cu": "4 S (2 at 2.30 and 2 at 2.31 Å) [CuS₄ tetrahedron, angles 98 to 114°]", "Sn": "6 S (4 at 2.56 and 2 at 2.57 Å) [SnS₆ octahedron, angles 85 to 95°]", "V": "6 S (4 at 2.46 and 2 at 2.47 Å) [VS₆ octahedron]", "S1": "1 Cu at 2.31 Å, 2 V at 2.46 Å and 1 Sn at 2.57 Å", "S2": "1 Cu at 2.30 Å, 1 V at 2.47 Å and 2 Sn at 2.56 Å"}, "shortest_distances_of_other_pairs_Å": {"V–V": 3.51, "Sn–V": 3.63, "Sn–Sn": 3.66}, "lowest_mixture_of_other_formulas": [{"formula": "Cu3VS4", "space_group": "P-43m", "share_of_atoms": 0.381, "formation_energy_eV_per_atom": -0.718, "structure_is_from": "the Materials Project"}, {"formula": "SnS2", "space_group": "P-3m1", "share_of_atoms": 0.238, "formation_energy_eV_per_atom": -0.492, "structure_is_from": "the Materials Project"}, {"formula": "V3S4", "space_group": "C2/m", "share_of_atoms": 0.222, "formation_energy_eV_per_atom": -1.304, "structure_is_from": "the Materials Project"}, {"formula": "Sn2S3", "space_group": "Pnma", "share_of_atoms": 0.159, "formation_energy_eV_per_atom": -0.491, "structure_is_from": "the Materials Project"}], "energy_above_that_mixture_meV_per_atom": -7}, "notes_on_the_results": {"notes": ["The states at the Fermi level are averaged over about 0.1 eV. Its bands overlap so little that this average may be what gives it most of them, so they and the Sommerfeld coefficient are only rough.", "Through its 4 S, Cu shares corners with 6 Sn and 6 V. Through its 6 S, Sn shares edges with 2 Sn and 4 V, and corners with 6 Cu. Through its 6 S, V shares edges with 4 Sn and 2 V, and corners with 6 Cu.", "The formation energy is relative to fcc Cu, grey Sn, bcc V and orthorhombic S₈.", "It has no gap, as the valence and conduction bands overlap, by at least 0.16 eV.", "With spin–orbit coupling it has no gap, as the valence and conduction bands overlap by at least 0.17 eV. Without it there is none, as they overlap by at least 0.16 eV. The two overlaps come from different k-points, so a change in them needn't all be the coupling's.", "Its bands, in r²SCAN, touch or overlap only slightly, and that functional can close a real gap."]}, "run_times": {"relaxation_and_ground_state": ["The learned potential PET-OMat, first guess at the structure, which DFT may not use (14 atoms): 9 s on 4 vCPUs (Intel Xeon).", "r²SCAN single point, 2 runs (14 atoms): 12 s (48 k-points, spin-polarised) and 12 s (192 k-points, light settings) on 4 vCPUs (AMD EPYC).", "r²SCAN single point, 11 runs (spin-polarised): from 11 s (14 atoms, 192 k-points, light settings) to 62 s (28 atoms, 108 k-points, light settings) on 16 vCPUs (AMD EPYC), summing to 5.8 min.", "r²SCAN relaxation, 2 runs (spin-polarised): 21 s (14 atoms, 144 k-points, 6 steps) and 36 s (28 atoms, 72 k-points, 5 steps) on 16 vCPUs (AMD EPYC).", "r²SCAN single point with band energies, 3 runs (28 atoms, 180 k-points, spin-polarised): from 42 s (bands at 27 k-points) to 68 s (bands at 107 k-points) on 16 vCPUs (AMD EPYC), summing to 2.5 min.", "r²SCAN single point with density of states (28 atoms, 32 k-points, 256-point k-mesh for the density of states, spin-polarised): 53 s on 16 vCPUs (AMD EPYC).", "r²SCAN+SOC single point with density of states (28 atoms, 32 k-points, 256-point k-mesh for the density of states): 13 min on 16 vCPUs (AMD EPYC).", "r²SCAN+SOC single point with band energies (28 atoms, 32 k-points, bands at 14 k-points): 7.7 min on 16 vCPUs (AMD EPYC).", "Together these used 8.4 vCPU-hours."]}}